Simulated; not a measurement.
{"material": "amorphous SiO₂/largely crystalline HfO₂ with an oxide layer of 75% Ac and 25% Pb", "family": "dipole layers between amorphous silica and largely crystalline hafnia", "design": {"dopant": "Pb", "codopant": "Ac", "share": 75}, "added_cations_1e14_per_cm2": {"Ac": 5.44, "Pb": 1.81}, "method": "Learned potentials made this structure. NEP89 quenched the two films, and PET-MAD relaxed them, and then, with every mass set to 25 u, melted the middle of the stack at 5000 K, held it at 3200 K for 4.5 ps, cooled it to 1400 K in 9 ps and then to 100 K, and relaxed it. r²SCAN at 500 eV (PAW, Γ point, dipole correction) then relaxed it for up to 12 steps, towards 0.12 eV/Å. Atoms tagged 0 stayed where the potentials put them, and those tagged 2 moved as one body. The undoped stacks' and crystalline oxides' values were calculated beforehand in the DFT code, with the same PAW files. A threshold shift is the vacuum step of a blank, which is the same stack with a layer of HfO₂, less this stack's.", "check_against_measurements": "This method missed its check: for six elements, differences between mean shifts were 0.32 V off, where 0.25 was allowed and predicting no change gives 0.44. That supports a large change's direction, and not its size. The other quantities are unchecked. No measured shift was compared for Ac. No measured shift was compared for Pb.", "limits": "There is no silicon channel, gate metal or fixed charge, and the layer was put at the interface by hand. The potentials have no explicit long-range electrostatics. PET-MAD's energies favour large dipoles more than r²SCAN's do, so it probably exaggerates differences between layers. The slab's free faces can set its gap. The melt's height is fixed by an assumed volume for each oxide, which the added thickness mostly repeats.", "note": "This is one small glass. Its step scatters from glass to glass by 0.6 to 1.2 V, depending on the layer, so only the mean of many is a prediction. A state's shares are as the DFT code divides it among the atoms, and another division would give other shares.", "zero_of_the_shifts": "The blank only adds HfO₂ to HfO₂, which should shift nothing, yet its vacuum step lies 0.26 ± 0.05 V from that of the stack with no layer, for an unknown cause. So the zero of these shifts is unsure by about that much, and those from the blank were mostly more negative than the measured ones.", "threshold_shift_of_all_cells_V": {"mean": -0.815, "standard_error": 0.072, "cells": 127, "mean_from_the_stack_with_no_layer": -0.549}, "r2SCAN": {"vacuum_step_hafnia_less_silica_eV": -0.041, "slab_gap_eV": 4.289, "highest_filled_state_shares": {"Si": 0.01, "O": 0.77, "Hf": 0.02, "Ac": 0.01, "Pb": 0.19}, "lowest_empty_state_shares": {"Si": 0.09, "O": 0.55, "Hf": 0.03, "Ac": 0.05, "Pb": 0.28}, "threshold_shift_V": -2.264, "largest_force_left_eV_per_angstrom": 0.074, "dopants": {"Ac": {"effective_coordination_number": 5.94, "oxygen_bond_angstrom": 2.547, "share_of_its_oxygens_on_Si": 0.51, "share_of_its_oxygens_on_Hf": 0.57}, "Pb": {"effective_coordination_number": 2.84, "oxygen_bond_angstrom": 2.282, "share_of_its_oxygens_on_Si": 0.5, "share_of_its_oxygens_on_Hf": 0.5}}, "Si_O_Si_bridges": 41, "oxygens_on_one_Si": 14, "O_O_bonds": 0}, "structure_from_the_learned_potentials": {"cell_angstrom": [10.5, 10.5, 30.0], "elements": "Si O Si Si Si O O Si O O Si O O O O O Si O Si O O O O Si O Si Si O O O O Si O O O Si Si Si O O O Si Si Si Si O Si O O O O O O Si O O Si O O O O O O O O O Si O O Si O O Hf Hf O O O O Hf O Hf O O O O O O O Hf O O O O Hf Hf O O O Hf Hf O O Hf Hf O O O Hf O O O O O O O Hf Hf O Hf O O O O O O O O Hf O Hf O Hf Hf O O Hf O Hf O Hf O Hf Hf O O O Ac Pb Ac O Pb O O O Ac O O Ac O O Ac O Ac", "tags": "0001010000011000011101010110001101000011101101101010110000110100111010112122212111221112112122221221222122112211222122111122111212112112212211111111111111111111111", "positions_angstrom": [[4.517, 4.554, 6.308], [3.075, 4.313, 7.001], [4.161, 9.939, 6.325], [8.92, 8.826, 12.803], [8.043, 7.101, 6.391], [4.418, 0.903, 10.291], [4.951, 3.144, 5.652], [3.866, 0.668, 8.806], [1.1, 3.578, 8.668], [8.564, 9.489, 8.757], [5.426, 1.963, 6.669], [7.96, 0.556, 10.794], [8.941, 2.084, 12.67], [9.339, 2.092, 8.396], [1.422, 2.11, 6.561], [8.844, 5.83, 5.794], [1.598, 0.598, 7.142], [3.245, 7.982, 13.285], [1.009, 9.522, 11.463], [8.502, 8.549, 11.268], [9.036, 8.365, 6.453], [4.736, 4.079, 11.401], [6.899, 2.22, 7.234], [9.106, 7.408, 15.511], [2.257, 0.732, 8.62], [4.957, 5.693, 11.292], [8.868, 9.801, 10.268], [7.51, 6.721, 7.888], [4.508, 1.939, 8.023], [8.569, 0.456, 6.5], [2.127, 0.047, 11.785], [0.353, 5.354, 13.919], [5.689, 4.797, 7.415], [1.516, 2.027, 13.588], [2.621, 10.382, 6.106], [6.006, 6.187, 8.187], [9.541, 4.578, 6.51], [8.461, 1.982, 7.015], [3.423, 6.289, 11.268], [5.677, 5.915, 9.76], [10.445, 10.089, 10.381], [9.264, 9.726, 7.289], [1.832, 2.838, 14.927], [2.416, 7.132, 12.184], [1.624, 3.633, 7.115], [1.575, 8.052, 11.134], [7.774, 0.982, 12.395], [5.227, 0.574, 5.854], [5.797, 6.411, 12.445], [0.638, 4.596, 6.251], [0.968, 2.174, 16.126], [5.017, 7.252, 7.466], [8.721, 7.715, 13.907], [3.35, 8.63, 14.83], [9.304, 4.631, 8.143], [4.519, 5.859, 5.317], [5.155, 7.275, 5.84], [0.322, 10.137, 7.334], [2.541, 7.678, 15.815], [9.781, 4.519, 13.072], [6.736, 7.377, 5.456], [1.427, 4.426, 14.755], [4.384, 8.617, 5.419], [4.37, 9.854, 7.965], [1.253, 6.283, 12.976], [9.976, 3.473, 10.62], [9.054, 3.578, 11.962], [8.979, 3.137, 5.993], [2.744, 10.134, 14.7], [10.008, 3.449, 9.028], [8.947, 8.886, 19.266], [7.619, 4.003, 11.478], [3.75, 3.028, 23.163], [1.861, 6.697, 20.566], [8.993, 1.617, 22.677], [3.752, 1.656, 24.637], [2.002, 4.146, 22.86], [3.779, 2.852, 21.043], [0.251, 3.031, 23.158], [5.353, 2.656, 18.87], [3.843, 4.19, 19.425], [2.11, 7.887, 18.754], [5.498, 1.617, 22.677], [3.748, 6.916, 24.608], [5.772, 1.416, 16.306], [8.525, 5.172, 19.769], [1.886, 4.966, 19.34], [2.005, 9.403, 22.849], [5.492, 1.466, 20.569], [6.728, 0.263, 19.615], [7.25, 4.476, 24.681], [0.18, 5.647, 21.065], [3.747, 4.474, 24.683], [0.253, 8.286, 23.129], [5.498, 5.624, 24.247], [8.998, 4.143, 22.866], [5.142, 8.223, 18.841], [3.756, 9.712, 24.667], [9.003, 0.361, 24.255], [0.166, 8.899, 18.334], [5.498, 4.144, 22.871], [0.252, 4.476, 24.676], [7.253, 8.282, 23.133], [9.589, 2.361, 17.2], [0.249, 6.916, 24.601], [5.496, 6.871, 22.655], [3.721, 5.746, 20.731], [9.153, 7.062, 20.422], [5.507, 9.4, 22.852], [2.002, 6.876, 22.651], [10.354, 6.861, 18.658], [10.081, 8.506, 16.251], [7.247, 1.658, 24.638], [0.254, 9.714, 24.667], [0.252, 1.657, 24.628], [5.387, 6.979, 20.463], [3.754, 8.283, 23.13], [7.247, 6.916, 24.609], [7.211, 3.794, 19.122], [3.669, 8.167, 20.993], [0.468, 2.652, 20.903], [7.233, 7.737, 20.976], [8.994, 6.872, 22.652], [7.257, 9.713, 24.672], [7.063, 2.771, 20.966], [7.665, 7.365, 16.189], [0.311, 8.192, 21.021], [2.002, 5.624, 24.24], [5.773, 5.242, 19.415], [7.247, 3.03, 23.164], [0.036, 4.089, 17.663], [10.404, 4.219, 19.671], [9.0, 5.624, 24.242], [2.683, 2.351, 18.785], [9.023, 2.597, 19.184], [5.505, 0.362, 24.256], [2.006, 1.62, 22.675], [2.146, 1.49, 20.48], [9.002, 9.401, 22.85], [2.006, 0.362, 24.253], [9.995, 0.376, 17.688], [4.072, 2.108, 17.174], [3.437, 9.338, 19.253], [3.781, 4.243, 17.392], [8.156, 10.18, 13.314], [0.013, 9.255, 12.811], [0.232, 0.181, 14.936], [5.766, 6.531, 14.67], [6.382, 9.659, 17.279], [10.111, 6.101, 15.197], [6.972, 2.894, 15.185], [4.972, 8.652, 15.177], [6.276, 1.486, 12.528], [3.402, 2.59, 15.256], [1.722, 5.809, 17.025], [7.732, 3.473, 17.209], [1.406, 10.313, 19.542], [6.118, 2.784, 10.178], [8.782, 1.629, 15.499], [4.059, 0.084, 17.781], [8.993, 0.552, 20.41], [3.827, 0.289, 20.634], [3.737, 1.109, 12.929]]}, "structure_after_r2SCAN": {"cell_angstrom": [10.5, 10.5, 30.0], "elements": "Si O Si Si Si O O Si O O Si O O O O O Si O Si O O O O Si O Si Si O O O O Si O O O Si Si Si O O O Si Si Si Si O Si O O O O O O Si O O Si O O O O O O O O O Si O O Si O O Hf Hf O O O O Hf O Hf O O O O O O O Hf O O O O Hf Hf O O O Hf Hf O O Hf Hf O O O Hf O O O O O O O Hf Hf O Hf O O O O O O O O Hf O Hf O Hf Hf O O Hf O Hf O Hf O Hf Hf O O O Ac Pb Ac O Pb O O O Ac O O Ac O O Ac O Ac", "tags": "0001010000011000011101010110001101000011101101101010110000110100111010112122212111221112112122221221222122112211222122111122111212112112212211111111111111111111111", "positions_angstrom": [[4.517, 4.554, 6.308], [3.075, 4.313, 7.001], [4.161, 9.939, 6.325], [8.983, 8.923, 12.767], [8.043, 7.101, 6.391], [4.457, 0.891, 10.271], [4.951, 3.144, 5.652], [3.866, 0.668, 8.806], [1.1, 3.578, 8.668], [8.564, 9.489, 8.757], [5.426, 1.963, 6.669], [7.928, 0.644, 10.763], [9.033, 2.153, 12.613], [9.339, 2.092, 8.396], [1.422, 2.11, 6.561], [8.844, 5.83, 5.794], [1.598, 0.598, 7.142], [3.214, 8.279, 12.975], [1.017, 9.677, 11.361], [8.515, 8.639, 11.252], [9.036, 8.365, 6.453], [4.661, 4.158, 11.403], [6.899, 2.22, 7.234], [9.287, 7.605, 15.481], [2.257, 0.732, 8.62], [4.88, 5.758, 11.27], [8.851, 9.896, 10.254], [7.51, 6.721, 7.888], [4.508, 1.939, 8.023], [8.569, 0.456, 6.5], [2.104, 0.221, 11.7], [0.436, 5.505, 13.819], [5.689, 4.797, 7.415], [1.63, 2.177, 13.499], [2.621, 10.382, 6.106], [6.006, 6.187, 8.187], [9.541, 4.578, 6.51], [8.461, 1.982, 7.015], [3.37, 6.391, 11.112], [5.673, 5.924, 9.745], [10.409, 10.258, 10.326], [9.264, 9.726, 7.289], [1.957, 3.027, 14.806], [2.386, 7.308, 11.982], [1.624, 3.633, 7.115], [1.549, 8.215, 10.913], [7.821, 1.093, 12.372], [5.227, 0.574, 5.854], [5.673, 6.498, 12.432], [0.638, 4.596, 6.251], [1.064, 2.412, 16.007], [5.017, 7.252, 7.466], [8.793, 7.836, 13.889], [3.522, 8.747, 14.553], [9.304, 4.631, 8.143], [4.519, 5.859, 5.317], [5.155, 7.275, 5.84], [0.322, 10.137, 7.334], [3.294, 7.434, 15.447], [9.851, 4.622, 13.029], [6.736, 7.377, 5.456], [1.576, 4.62, 14.605], [4.384, 8.617, 5.419], [4.37, 9.854, 7.965], [1.246, 6.48, 12.833], [10.021, 3.527, 10.604], [9.104, 3.664, 11.945], [8.979, 3.137, 5.993], [2.659, 10.103, 14.731], [10.008, 3.449, 9.028], [9.107, 9.162, 19.166], [7.669, 4.076, 11.45], [3.9, 3.323, 23.023], [1.988, 7.004, 20.41], [9.143, 1.912, 22.538], [3.902, 1.951, 24.498], [2.153, 4.441, 22.721], [3.928, 3.165, 20.907], [0.401, 3.326, 23.018], [5.504, 2.972, 18.747], [3.987, 4.5, 19.284], [2.262, 8.216, 18.538], [5.649, 1.912, 22.537], [3.898, 7.21, 24.468], [5.93, 1.733, 16.213], [8.679, 5.472, 19.636], [2.035, 5.27, 19.194], [2.155, 9.698, 22.709], [5.633, 1.779, 20.425], [6.85, 0.575, 19.456], [7.401, 4.771, 24.542], [0.34, 5.932, 20.946], [3.897, 4.768, 24.543], [0.404, 8.581, 22.989], [5.649, 5.919, 24.107], [9.149, 4.438, 22.726], [5.27, 8.514, 18.7], [3.906, 10.007, 24.527], [9.154, 0.656, 24.115], [0.308, 9.196, 18.207], [5.648, 4.439, 22.731], [0.403, 4.771, 24.536], [7.403, 8.577, 22.994], [9.71, 2.654, 17.06], [0.4, 7.211, 24.461], [5.646, 7.166, 22.515], [3.858, 6.063, 20.579], [9.292, 7.349, 20.295], [5.658, 9.695, 22.712], [2.153, 7.17, 22.511], [10.54, 7.136, 18.584], [10.422, 8.638, 16.102], [7.398, 1.953, 24.499], [0.405, 10.008, 24.527], [0.403, 1.952, 24.488], [5.526, 7.282, 20.317], [3.905, 8.578, 22.991], [7.398, 7.211, 24.47], [7.359, 4.108, 18.99], [3.8, 8.475, 20.852], [0.619, 2.957, 20.768], [7.368, 8.016, 20.845], [9.145, 7.167, 22.512], [7.407, 10.008, 24.533], [7.221, 3.058, 20.832], [7.915, 7.728, 16.266], [0.475, 8.491, 20.891], [2.152, 5.919, 24.1], [5.922, 5.551, 19.289], [7.398, 3.325, 23.024], [0.197, 4.36, 17.526], [10.559, 4.525, 19.524], [9.15, 5.919, 24.102], [2.833, 2.648, 18.665], [9.17, 2.902, 19.037], [5.656, 0.657, 24.116], [2.156, 1.914, 22.536], [2.29, 1.787, 20.34], [9.153, 9.696, 22.71], [2.156, 0.657, 24.113], [10.052, 0.609, 17.506], [4.22, 2.386, 17.054], [3.588, 9.637, 19.112], [3.922, 4.518, 17.248], [8.237, 10.293, 13.284], [0.069, 9.338, 12.724], [0.242, 0.44, 14.767], [5.769, 6.826, 14.622], [6.552, 9.953, 17.146], [10.219, 6.248, 15.116], [7.066, 3.237, 15.069], [5.136, 9.088, 14.658], [6.346, 1.635, 12.543], [3.525, 2.754, 15.132], [1.867, 6.097, 16.872], [7.88, 3.827, 17.082], [1.525, 10.635, 19.396], [6.07, 2.877, 10.195], [8.853, 1.958, 15.376], [4.188, 0.374, 17.639], [9.134, 0.864, 20.279], [3.972, 0.596, 20.489], [3.825, 1.082, 12.934]]}, "run_times": ["melt and quench of 2 cells with the learned potential PET-MAD, 64 runs (163 atoms): 2,033 to 6,212 s each on 4 vCPUs (AMD EPYC, Intel Xeon).", "r²SCAN relaxation, 128 runs (163 atoms): 341 to 1,994 s each on 16 vCPUs (AMD EPYC, Intel Xeon).", "HSE06 single point, 4 runs (163 atoms): 802 to 1,280 s each on 16 vCPUs (AMD EPYC, Intel Xeon)."]}